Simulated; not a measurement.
{"formula": "La2Mg3Ag2", "space_group": "C2/m", "property": "plasma frequency and Fermi velocity", "method": {"name": "r²SCAN", "program": "The DFT code and BoltzTraP2 26.3.1", "known_error": "In our tests on 28 metals, its plasma frequencies missed the measured ones by 13% in the median and were mostly too high, most of all in the magnets Fe and FeSn, at 1.7 and 2.6 times the measured."}, "notes": ["BoltzTraP2 interpolated the bands from 2360 irreducible k-points. The sums over the Fermi surface are at 300 K, without spin–orbit coupling. The plasma frequency is Drude's, unscreened. All electrons are taken to have one mean free path λ, which isn't calculated. Correlations that make electrons heavier are left out."], "values": {"plasma_frequency_eV": 3.65, "rms_fermi_velocity_1e5_m_per_s": 4.22, "resistivity_times_mean_free_path_1e-16_ohm_m2": 16.7, "lowest_plasma_frequency_eV": 2.97, "highest_plasma_frequency_eV": 4.34, "resistivity_times_mean_free_path_along_best_axis_1e-16_ohm_m2": 12.3, "resistivity_times_mean_free_path_along_worst_axis_1e-16_ohm_m2": 23.3}, "structure": {"cell": {"a": 10.762, "b": 4.437, "c": 7.743, "beta": 94.48}, "sites": [["La", "4i", 0.3708, 0, 0.6592], ["Mg", "2a", 0, 0, 0], ["Mg", "4i", 0.3238, 0, 0.1288], ["Ag", "4i", 0.0821, 0, 0.6551]], "relaxed_in": "r²SCAN", "starting_structure": "a calculated one from the Alexandria database"}, "ground_state": {"method": "r²SCAN", "program": "dft", "energy_above_hull_meV_per_atom": 60, "magnetic_order": "none"}, "notes_on_the_results": {"notes": ["The plasma frequency is 4.34 eV along b, 3.50 at 18° from the normal to the bc plane and 2.97 at 18° from c, with a root mean square of 3.65. On their own k-mesh, these sums have 0.75 states per eV and atom at the Fermi level.", "The resistivity times λ is 12.3 × 10⁻¹⁶ Ω m² along b, 18.2 at 19° from the normal to the bc plane and 23.3 at 19° from c, with a harmonic mean of 16.7.", "The remaining notes are on the crystal's structure and ground state.", "Another structure of this formula, one from Alexandria in space group C2/m too but with its atoms arranged differently, lies 51 meV per atom below the crystal."]}, "run_times": {"this_property": ["r²SCAN single point with band energies, 8 runs (7 atoms, 240 k-points): from 11 s (bands at 320 k-points) to 31 s (bands at 1,180 k-points) on 16 vCPUs, summing to 2.6 min.", "BoltzTraP2, band interpolation and Boltzmann transport, 4 runs (7 atoms, 6 bands): from 4 s (124 irreducible k-points) to 41 s (2,360 irreducible k-points) on 4 vCPUs (AMD EPYC), summing to 57 s.", "Together these used 46 vCPU-minutes."]}}